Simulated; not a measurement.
{"formula": "YRh2Ge", "space_group": "P6_3/mmc", "property": "plasma frequency and Fermi velocity", "method": {"name": "r²SCAN", "program": "The DFT code and BoltzTraP2 26.3.1", "known_error": "In our tests on 28 metals, its plasma frequencies missed the measured ones by 13% in the median and were mostly too high, most of all in the magnets Fe and FeSn, at 1.7 and 2.6 times the measured."}, "notes": ["BoltzTraP2 interpolated the bands from 14400 irreducible k-points. The sums over the Fermi surface are at 300 K, without spin–orbit coupling. The plasma frequency is Drude's, unscreened. All electrons are taken to have one mean free path λ, which isn't calculated. Correlations that make electrons heavier are left out."], "structure": {"cell": {"a": 5.535, "c": 15.506}, "sites": [["Y", "2c", "1/3", "2/3", 0.25], ["Y", "4f", "1/3", "2/3", 0.038], ["Rh", "12k", 0.1676, 0.3352, 0.6283], ["Ge", "2a", 0, 0, 0], ["Ge", "2b", 0, 0, 0.25], ["Ge", "2d", "1/3", "2/3", 0.75]], "relaxed_in": "r²SCAN", "starting_structure": "a calculated one from the Materials Project"}, "values": {"plasma_frequency_eV": 3.02, "rms_fermi_velocity_1e5_m_per_s": 4.53, "resistivity_times_mean_free_path_1e-16_ohm_m2": 27.2, "lowest_plasma_frequency_eV": 1.59, "highest_plasma_frequency_eV": 4.71, "resistivity_times_mean_free_path_along_best_axis_1e-16_ohm_m2": 12.3, "resistivity_times_mean_free_path_along_worst_axis_1e-16_ohm_m2": 68.5}, "ground_state": {"method": "r²SCAN", "program": "dft", "energy_above_hull_meV_per_atom": 0, "magnetic_order": "none"}, "notes_on_the_results": {"notes": ["The plasma frequency is 1.59 eV in the ab plane and 4.71 along c, with a root mean square of 3.02. On their own k-mesh, these sums have 0.29 states per eV and atom at the Fermi level.", "The resistivity times λ is 68.5 × 10⁻¹⁶ Ω m² in the ab plane and 12.3 along c, with a harmonic mean of 27.2."]}, "run_times": {"this_property": ["r²SCAN single point with band energies, 50 runs (24 atoms, 147 k-points): from 17 s (bands at 24 k-points) to 5.3 min (bands at 600 k-points) on 16 vCPUs, summing to 99 min.", "BoltzTraP2, band interpolation and Boltzmann transport, 6 runs (24 atoms, 12 bands): from 3 s (57 irreducible k-points) to 35 s (1,872 irreducible k-points) on 4 vCPUs (AMD EPYC), summing to 60 s.", "BoltzTraP2, band interpolation and Boltzmann transport, 2 runs (24 atoms, 12 bands): 2.9 min (5,304 irreducible k-points) and 24 min (14,400 irreducible k-points) on 32 vCPUs (AMD EPYC).", "Together these used 41 vCPU-hours."]}}